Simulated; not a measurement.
{"material": "amorphous La₄₇Ga₂₉W₁₄Si₁₀ oxide", "family": "optical oxide films and glasses", "design": {"base": "La", "second": "Ga", "second_percent": 29, "third": "W", "third_percent": 14, "fourth": "Si", "fourth_percent": 10}, "nominal_atomic_percent": {"Ga": 10.51, "La": 17.03, "O": 63.77, "Si": 3.62, "W": 5.07}, "method": "One cell of this glass, which learned potentials quenched from the melt and DFT then relaxed. One cell's values scatter about the glass's. Springs kept the hot anions from pairing. So fast a quench leaves more disorder than a real glass has, and the composition may really crystallise or unmix. VASP then calculated the cells in r²SCAN+rVV10 at one k-point, without spin. A cell counts as relaxed if no force is over 0.15 eV/Å. A learned potential proposes how the ions follow a strain or a field, and directions in which it slides are pinned. That can leave one cell's modulus a fifth too high. The moduli are Voigt's averages, an upper bound. Neighbours are counted within 1.32 times the cation's usual distance to its three nearest anions, and their means are over the cations. The mean bond length averages each kind of bond's median. The formation energy is from the elements' crystals and molecules, whose runs had their own cutoff and k-meshes, with no correction. The electrons' responses are plain r²SCAN's. The spectrum is of independent electrons on a finer mesh, with the empty bands raised by HSE06's shift. Tauc's line is fitted where α is 30,000 to 200,000 per cm, and no gap is given where it ends well below the cells' lowest transitions. The index is at 633 nm, from ε∞ in a finite field, with that spectrum's dispersion.", "check_against_measurements": {"summary": "Against measurements on dense films and bulk glasses of oxides and oxynitrides, this method's mean error, and its root-mean-square error in a change, were: density 1% low and 5% (45 cases); Young's modulus 18% low and 21% (29 cases); index 1% high and 3% (34 cases); dielectric constant κ 3% low and 37% (76 cases); Tauc gap 13% low and 23% (31 cases, and 1 with no value). Over amorphous materials of all sorts, they were 1% high and 2% for 50 bond lengths, and 1% high and 13% for 53 coordination numbers. No formation energy or thermal conductivity was compared.", "properties": {"density": {"bar": "met", "least_change_taken_as_resolved": "12%"}, "Young's modulus": {"bar": "missed, with an error in a change of 21% (23% among films), against a bar of 11% and 64% for predicting no change", "least_change_taken_as_resolved": "26%"}, "refractive index": {"bar": "missed, with an error in a change of 4.1% among films, against a bar of 3.5% and 19% for predicting no change", "least_change_taken_as_resolved": "7%"}, "dielectric constant κ": {"bar": "missed, with an error in a change of 37% (45% among films), against a bar of 15% and 90% for predicting no change", "least_change_taken_as_resolved": "57%"}, "Tauc gap": {"bar": "missed, with an error in a change of 23%, against a bar of 9% and 39% for predicting no change", "least_change_taken_as_resolved": "26%"}, "mean bond length": {"bar": "missed, with an error in a change of 2.7% among films, against a bar of 2% and 22% for predicting no change", "least_change_taken_as_resolved": "4%"}, "mean coordination number": {"bar": "missed, with an error in a change of 13% (15% among films), against a bar of 10% and 69% for predicting no change", "least_change_taken_as_resolved": "17%"}}}, "known_limit": "In the comparison with measurements, five of nine films with much La or Zr had a calculated κ of 1.6 to 1.8 times the measured one, though two of LaLuO₃ had a third too little. So a rise in κ that comes from adding either may not be real.", "atoms_in_the_cell": {"Ga": 11, "La": 17, "O": 65, "Si": 4, "W": 5}, "density_g_per_cm3": 6.019, "youngs_modulus_gpa": 89.796, "mean_coordination": 6.054, "mean_bond_length_angstrom": 2.241, "formation_energy_ev_per_atom": -2.993, "static_dielectric_constant": 19.673, "refractive_index": 1.994, "tauc_gap_ev": 4.445, "bulk_modulus_gpa": 68.625, "shear_modulus_gpa": 35.024, "electronic_dielectric_constant": 3.846, "hse06_gap_between_levels_at_gamma_ev": 4.358, "failures": [], "structure_from_the_learned_potential": {"cubic_cell_side_angstrom": 11.326, "positions_angstrom": {"Ga": [[1.799, 4.956, 10.285], [7.831, 4.026, 8.897], [4.21, 1.813, 4.969], [1.577, 0.388, 5.79], [3.358, 10.298, 3.572], [11.102, 9.675, 7.547], [10.552, 6.257, 10.696], [1.012, 0.561, 8.745], [8.429, 10.944, 2.461], [0.829, 6.304, 4.537], [4.096, 6.172, 9.855]], "La": [[0.253, 3.07, 4.738], [4.339, 2.329, 10.103], [6.404, 5.301, 1.233], [7.977, 4.758, 5.282], [2.254, 7.873, 1.262], [6.016, 7.477, 7.127], [8.993, 0.936, 6.224], [10.142, 9.568, 10.865], [5.999, 9.009, 0.249], [2.607, 8.917, 8.973], [10.756, 2.892, 0.037], [9.824, 6.432, 2.328], [11.217, 9.847, 3.821], [3.134, 5.318, 6.522], [10.652, 6.285, 7.438], [3.053, 3.764, 2.399], [5.81, 1.422, 2.102]], "O": [[0.569, 2.447, 9.308], [7.596, 0.711, 8.232], [9.142, 2.688, 4.568], [8.48, 10.701, 4.345], [4.852, 9.521, 7.692], [4.535, 0.306, 3.747], [9.526, 0.739, 11.105], [5.073, 6.662, 11.251], [9.956, 10.176, 1.85], [3.626, 9.439, 11.205], [1.036, 4.281, 7.15], [2.053, 10.201, 4.818], [11.114, 7.525, 0.555], [7.802, 10.38, 10.268], [10.434, 2.63, 6.978], [8.642, 4.92, 7.553], [8.296, 1.522, 2.347], [3.969, 6.028, 2.556], [9.346, 7.063, 9.509], [10.438, 5.461, 4.65], [1.543, 1.672, 7.244], [5.234, 0.571, 6.266], [2.513, 0.35, 9.794], [10.61, 2.932, 2.486], [2.095, 10.281, 2.077], [0.644, 7.487, 3.152], [6.321, 5.829, 3.908], [0.155, 5.217, 9.518], [0.248, 8.273, 8.592], [5.787, 5.083, 6.714], [1.628, 4.045, 0.513], [9.854, 5.018, 0.518], [3.846, 0.785, 0.721], [8.416, 7.422, 6.287], [7.39, 5.283, 10.192], [7.335, 9.976, 6.765], [3.941, 6.977, 8.218], [4.339, 7.086, 5.291], [6.809, 10.591, 1.76], [1.155, 9.777, 10.953], [8.77, 2.654, 9.666], [9.145, 8.224, 3.803], [4.888, 3.497, 0.821], [4.83, 2.955, 3.646], [1.923, 4.808, 4.251], [3.368, 4.481, 9.38], [6.544, 8.497, 4.738], [8.213, 4.187, 2.662], [1.082, 1.042, 0.667], [5.227, 0.348, 9.094], [2.368, 6.755, 10.499], [11.167, 0.612, 5.079], [6.666, 1.533, 11.037], [2.366, 1.786, 4.703], [6.999, 2.794, 6.179], [6.081, 3.284, 8.609], [6.168, 7.65, 2.199], [4.291, 2.978, 6.545], [1.28, 6.87, 6.195], [1.488, 10.488, 7.388], [3.949, 8.651, 3.061], [10.619, 11.079, 8.718], [7.995, 7.35, 0.355], [6.787, 7.779, 9.332], [10.05, 9.534, 6.07]], "Si": [[7.841, 6.865, 10.128], [0.505, 2.883, 7.738], [9.055, 2.825, 2.946], [5.782, 3.467, 6.996]], "W": [[8.02, 0.879, 10.098], [8.231, 8.901, 5.199], [5.912, 10.984, 7.591], [2.304, 11.135, 0.368], [5.039, 7.119, 3.574]]}}, "structure_relaxed_by_dft": {"cubic_cell_side_angstrom": 11.278, "positions_angstrom": {"Ga": [[1.74, 4.95, 10.223], [7.813, 4.015, 8.893], [4.217, 1.812, 4.952], [1.606, 0.374, 5.78], [3.374, 10.249, 3.529], [11.043, 9.655, 7.481], [10.407, 6.182, 10.627], [0.996, 0.572, 8.718], [8.448, 10.904, 2.425], [0.869, 6.298, 4.557], [4.085, 6.121, 9.811]], "La": [[0.27, 3.056, 4.788], [4.354, 2.272, 10.055], [6.392, 5.279, 1.21], [7.956, 4.736, 5.282], [2.287, 7.763, 1.238], [5.976, 7.44, 7.058], [8.97, 0.919, 6.242], [10.076, 9.456, 10.788], [5.929, 9.003, 0.313], [2.575, 8.84, 8.914], [10.711, 2.859, 0.089], [9.847, 6.328, 2.333], [11.218, 9.787, 3.779], [3.134, 5.277, 6.505], [10.577, 6.306, 7.378], [3.014, 3.726, 2.391], [5.838, 1.454, 2.103]], "O": [[0.588, 2.468, 9.318], [7.565, 0.699, 8.207], [9.121, 2.658, 4.573], [8.482, 10.639, 4.32], [4.76, 9.461, 7.563], [4.534, 0.327, 3.702], [9.576, 0.69, 11.022], [4.981, 6.657, 11.252], [9.966, 10.103, 1.825], [3.537, 9.363, 11.122], [1.026, 4.29, 7.122], [2.099, 10.133, 4.809], [11.073, 7.416, 0.535], [7.777, 10.311, 10.256], [10.37, 2.642, 6.989], [8.621, 4.907, 7.546], [8.36, 1.539, 2.283], [3.924, 6.002, 2.546], [9.247, 7.054, 9.425], [10.411, 5.462, 4.696], [1.515, 1.698, 7.216], [5.219, 0.58, 6.243], [2.515, 0.434, 9.776], [10.599, 3.066, 2.521], [2.067, 10.195, 2.061], [0.679, 7.449, 3.138], [6.259, 5.789, 3.97], [0.085, 5.163, 9.45], [0.181, 8.283, 8.602], [5.765, 5.057, 6.709], [1.534, 4.223, 0.6], [9.648, 4.955, 0.479], [3.962, 0.644, 0.71], [8.334, 7.333, 6.201], [7.256, 5.321, 10.11], [7.327, 9.901, 6.743], [3.928, 6.909, 8.163], [4.262, 7.083, 5.252], [6.801, 10.569, 1.778], [1.082, 9.885, 10.862], [8.76, 2.654, 9.676], [9.05, 8.139, 3.701], [4.859, 3.448, 0.816], [4.832, 2.984, 3.646], [1.939, 4.784, 4.27], [3.331, 4.423, 9.372], [6.478, 8.488, 4.671], [8.15, 4.184, 2.704], [1.264, 1.203, 0.807], [5.215, 0.254, 9.082], [2.326, 6.751, 10.372], [11.134, 0.571, 5.089], [6.683, 1.511, 11.005], [2.364, 1.779, 4.68], [6.975, 2.761, 6.157], [6.068, 3.249, 8.595], [6.214, 7.527, 2.182], [4.261, 2.959, 6.553], [1.3, 6.898, 6.217], [1.498, 10.448, 7.376], [4.032, 8.646, 2.933], [10.508, 11.112, 8.552], [7.948, 7.392, 0.314], [6.67, 7.817, 9.278], [10.029, 9.359, 5.991]], "Si": [[7.737, 6.899, 10.052], [0.489, 2.906, 7.749], [9.044, 2.846, 2.962], [5.762, 3.436, 6.984]], "W": [[8.035, 0.85, 10.049], [8.19, 8.839, 5.119], [5.875, 10.887, 7.546], [2.322, 11.108, 0.378], [5.024, 7.084, 3.558]]}}, "run_times": ["melt and quench on the learned potential PET-MAD-S 1.6 (with VASP's single points, to correct its pressure), 6 runs (97 to 102 atoms): 5,119 to 8,809 s each on 4 vCPUs (AMD EPYC, Intel Xeon).", "r²SCAN+rVV10 relaxation in VASP, 6 runs (97 to 102 atoms): 1,528 to 4,637 s each on 16 vCPUs (AMD EPYC).", "r²SCAN response to a field in VASP, 4 runs (99 to 102 atoms): 4,231 to 8,732 s each on 16 vCPUs (AMD EPYC).", "r²SCAN+rVV10 force constants in VASP, 4 runs (99 to 102 atoms): 2,482 to 5,078 s each on 16 vCPUs (AMD EPYC, Intel Xeon).", "r²SCAN+rVV10 elastic constants in VASP, 6 runs (97 to 102 atoms): 3,405 to 9,690 s each on 16 vCPUs (AMD EPYC).", "HSE06 levels in VASP, 4 runs (99 to 102 atoms): 513 to 1,253 s each on 16 vCPUs (AMD EPYC).", "r²SCAN optical spectrum in VASP, 4 runs (99 to 102 atoms): 1,418 to 2,580 s each on 16 vCPUs (AMD EPYC)."]}